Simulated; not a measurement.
{"formula": "HgCd4O5", "space_group": "C2/m", "property": "electronic permittivity and Born charges", "method": {"name": "HSE06 perturbation theory, with the ions held, on the structure from r²SCAN", "program": "dft", "known_error": "In our tests of HSE06 on 19 crystals without moments, the electronic permittivity was typically 2% from the measured one, and at worst 35% too low."}, "notes": ["HSE06, or a U, can also open a gap in a crystal that is really a metal, and an insulator's response then doesn't apply to it.", "The structure's stability wasn't tested in HSE06.", "The remaining notes are on the crystal's structure and ground state.", "The ground state's two gaps alone don't show whether spin–orbit coupling has inverted the bands."], "caution": "Some of these results are doubtful; see the notes after them.", "structure": {"cell": {"a": 11.124, "b": 3.349, "c": 8.218, "beta": 119.73}, "sites": [["Hg", "2a", 0, 0, 0], ["Cd", "4i", 0.2022, 0, 0.7983], ["Cd", "4i", 0.4023, 0, 0.6011], ["O", "2c", 0, 0, 0.5], ["O", "4i", 0.2018, 0, 0.3059], ["O", "4i", 0.3947, 0, 0.1059]], "relaxed_in": "r²SCAN", "starting_structure": "a calculated one from the Alexandria database"}, "values": {"electronic_permittivity": null, "refractive_index": null, "principal_refractive_indices": null, "birefringence": null, "reflectance_below_the_gap": null, "electronic_polarisability_Å3_per_formula_unit": null, "electronic_permittivity_tensor": null, "born_charges_e": null}, "ground_state": {"method": "r²SCAN", "program": "dft", "energy_above_hull_meV_per_atom": 47, "magnetic_order": "none"}, "notes_on_the_results": {"notes": ["The numbers that follow are only as calculated, and are too unsure to count as results. The response to a field didn't converge with the k-points of our usual mesh, and no finer one was run.", "Electronic permittivity ε∞, with the ions held: 5.78 along b, and from 5.73 to 5.81 in the plane of a and c, with a mean of 5.77. Well below the gap and above the vibrations, the mean gives a refractive index of 2.403, and the birefringence is 0.016.", "Born charges in e, as means over directions: Hg +2.72, Cd1 +2.51, Cd2 +2.52, O1 −2.54, O2 −2.54, O3 −2.57.", "The crystal has no gap in r²SCAN, and a separate run found one of 0.28 eV in HSE06. Band gap in HSE06, with spin–orbit coupling: 0.25 eV, against 0.28 eV without it. With it the least direct gap is 0.59 eV.", "Where the gap without exact exchange is narrow or closed, as it is here, HSE06's electronic permittivity can be far off.", "The remaining notes are on the crystal's structure and ground state.", "The ground state's bands, in r²SCAN, touch or overlap only slightly, and that functional can close a real gap."]}, "run_times": {"this_property": ["HSE06 single point (10 atoms, 81 k-points): 20 s on 16 vCPUs (Intel Xeon).", "HSE06 DFPT permittivity and Born charges with their ground state (10 atoms, 81 k-points): 13 min on 16 vCPUs (AMD EPYC).", "Together these used 3.5 vCPU-hours."]}}